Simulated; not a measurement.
{"formula": "AgCu2GeF8", "space_group": "P-1", "property": "Bader charges", "method": {"name": "r²SCAN+U (U = 3 eV on Cu), with Bader's analysis of the density", "program": "our DFT code", "known_error": "In our tests on over 100 crystals, our DFT code's and VASP's mean charges of an element differed by 0.01 e in the median, and by about 0.3 e at most, in perchlorates, where our DFT code's match a calculation with all the electrons."}, "notes": ["A Bader charge is not an oxidation state: in a salt it's usually smaller, and in an alloy it also counts how the atoms share the space.", "Our own script averages the atoms' charges, and gives any maximum of the density on a bond between two like atoms of a non-metal or metalloid to those atoms.", "Electrons between the atoms, as in an electride, count as an atom's unless the density has a maximum there.", "The remaining notes are on the crystal's structure and ground state.", "r²SCAN+U can choose the wrong magnetic order, or give one to a crystal that really has none."], "caution": "The crystal's structure or ground state is in some doubt; see the notes after the results.", "values": {"mean_charges_e": {"Ag": 0.81, "Cu": 1.15, "Ge": 2.8, "F": -0.74}, "mean_basin_volumes_Å3": {"Ag": 20.4, "Cu": 11.9, "Ge": 5.5, "F": 13.4}}, "structure": {"cell": {"a": 4.723, "b": 4.845, "c": 7.042, "alpha": 80.36, "beta": 81.76, "gamma": 85.31}, "sites": [["Ag", "1a", 0, 0, 0], ["Cu", "2i", 0.4497, 0.4705, 0.228], ["Ge", "1b", 0, 0, 0.5], ["F", "2i", 0.1791, 0.7934, 0.6897], ["F", "2i", 0.2334, 0.8423, 0.3169], ["F", "2i", 0.2481, 0.2742, 0.4762], ["F", "2i", 0.3281, 0.3177, 0.9937]], "relaxed_in": "r²SCAN+U (U = 3 eV on Cu)", "starting_structure": "a calculated one from the Alexandria database"}, "ground_state": {"method": "r²SCAN+U", "program": "our DFT code", "energy_above_hull_meV_per_atom": 95, "magnetic_order": "ferromagnetic", "kind_of_order_is_decided_in_this_method": false}, "notes_on_the_results": {"notes": ["The remaining notes are on the crystal's structure and ground state.", "The magnetic order is undecided, since the lowest states are too close to rank with confidence.", "The ground state's Fermi level lies about 0.2 eV above a gap of about 0.9 eV, with 1 electron between them for every 12 atoms, and about 0.2 eV below a gap of about 0.9 eV, with 1 hole between them for every 12 atoms.", "The crystal comes out as a metal with its U, which suits insulators: a U favours moments, and an order of charges or orbitals that would open a gap can be missed."]}, "run_times": {"this_property": ["Our DFT code, r²SCAN+U single point with Bader charges (12 atoms, 720 k-points, spin-polarised): 89 s on 16 vCPUs (AMD EPYC)."]}}